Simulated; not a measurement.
{"formula": "Mg3IrIn3Ge2", "space_group": "P-62m", "property": "Bader charges", "method": {"name": "r²SCAN, with Bader's analysis of the density", "program": "our DFT code", "known_error": "In our tests on over 100 crystals, our DFT code's and VASP's mean charges of an element differed by 0.01 e in the median, and by about 0.3 e at most, in perchlorates, where our DFT code's match a calculation with all the electrons."}, "notes": ["A Bader charge is not an oxidation state: in a salt it's usually smaller, and in an alloy it also counts how the atoms share the space.", "Our own script averages the atoms' charges, and gives any maximum of the density on a bond between two like atoms of a non-metal or metalloid to those atoms.", "Electrons between the atoms, as in an electride, count as an atom's unless the density has a maximum there.", "The values leave out spin–orbit coupling."], "values": {"mean_charges_e": {"Mg": 1.58, "Ir": -2.14, "In": 0.2, "Ge": -1.59}, "mean_basin_volumes_Å3": {"Mg": 7.1, "Ir": 29.3, "In": 22.2, "Ge": 33.3}}, "structure": {"cell": {"a": 7.302, "c": 3.981}, "sites": [["Mg", "3f", 0.3811, 0, 0], ["Ir", "1a", 0, 0, 0], ["In", "3g", 0.7436, 0, 0.5], ["Ge", "2d", "1/3", "2/3", 0.5]], "relaxed_in": "r²SCAN", "starting_structure": "a calculated one from the Alexandria database"}, "ground_state": {"method": "r²SCAN", "program": "our DFT code", "energy_above_hull_meV_per_atom": 77, "magnetic_order": "none"}, "run_times": {"this_property": ["Our DFT code, r²SCAN single point with Bader charges (9 atoms, 588 k-points): 47 s on 4 vCPUs (Intel Xeon)."]}}